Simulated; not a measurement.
{"series": "As as an interstitial, at charge 0, at the grain boundaries of Si (diamond)", "what_changes": "the boundary", "about": "These values are gathered from the members' own records, and the series may have further members that aren't given here. A pair of members is compared in the methods that have both. The methods disagree on it if two put it in opposite orders, each by more than any stated margin, and it's otherwise too close to tell if one is within that margin. Signs are counted likewise. A percentage is null where the mean size is within the margin. Agreement between methods doesn't show that they're right.", "quantities": [{"quantity": "segregation energy, in eV: the guest's lowest form at the boundary less its lowest in the bulk, so negative where it's bound", "methods_and_checks": ["r²SCAN relaxations, from a learned potential's search, with the other methods as single points on those structures, scaled to their own lattices. They're at 0 K, with one guest in a small periodic cell. DD-PBE0 is the dielectric-dependent hybrid, with 8.5% of exact exchange, from r²SCAN's ε∞ of the crystal. A guest is kept to its named sort of site, in the bulk too, though it may prefer another. In our tests on 11 cases in semiconductors, twice the area moved the lowest segregation energy by 0.02 eV on average (5% of the mean size, and at most 0.15 eV). Harder searches on other potentials found a form over 0.05 eV lower, in the bulk or at the boundary, in none of 20 random cases. Too few measurements could be compared to pass or fail our segregation energies in semiconductors. The mean error of r²SCAN was 0.62 eV for 3 enthalpies in polycrystalline Si (52% of their size, with all of ours too weakly bound). The median of three of our higher-energy boundaries stood for a polycrystal."], "members": [{"member": "Σ19 (331)[1-10] symmetric tilt boundary", "r²SCAN": -2.0, "HSE06": -1.99, "DD-PBE0": -1.83, "PBEsol": -1.59}, {"member": "Σ5 (310)[001] symmetric tilt boundary", "r²SCAN": -1.54, "HSE06": -1.53, "DD-PBE0": -1.42, "PBEsol": -1.3}, {"member": "Σ5 (210)[001] symmetric tilt boundary", "r²SCAN": -1.78, "HSE06": -1.78, "DD-PBE0": -1.65, "PBEsol": -1.46}, {"member": "Σ13 (510)[001] symmetric tilt boundary", "r²SCAN": -2.24, "HSE06": -2.26, "DD-PBE0": -2.1, "PBEsol": -1.89}, {"member": "Σ7 (321)[-111] symmetric tilt boundary", "r²SCAN": -3.53, "HSE06": -3.47, "DD-PBE0": -3.21, "PBEsol": -2.84}, {"member": "Σ5 (001) twist boundary", "r²SCAN": -2.08, "HSE06": -2.12, "DD-PBE0": -1.96, "PBEsol": -1.75}], "agreement": {"margin": 0.05, "all methods": {"on_each_member's_sign": {"agree": 6, "disagree": 0}, "on_each_pair's_order": {"agree": 15, "disagree": 0}}, "HSE06 against r²SCAN": {"on_each_member's_sign": {"agree": 6, "disagree": 0}, "on_each_pair's_order": {"agree": 15, "disagree": 0}, "mean_difference": 0.00333, "mean_absolute_difference_as_percent_of_the_mean_size": 1.1, "mean_absolute_difference_in_changes_between_members_as_percent_of_their_mean_size": 5.3}, "DD-PBE0 against r²SCAN": {"on_each_member's_sign": {"agree": 6, "disagree": 0}, "on_each_pair's_order": {"agree": 15, "disagree": 0}, "mean_difference": 0.167, "mean_absolute_difference_as_percent_of_the_mean_size": 7.6, "mean_absolute_difference_in_changes_between_members_as_percent_of_their_mean_size": 10.2}, "PBEsol against r²SCAN": {"on_each_member's_sign": {"agree": 6, "disagree": 0}, "on_each_pair's_order": {"agree": 15, "disagree": 0}, "mean_difference": 0.39, "mean_absolute_difference_as_percent_of_the_mean_size": 17.8, "mean_absolute_difference_in_changes_between_members_as_percent_of_their_mean_size": 22.3}}}]}